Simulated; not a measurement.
{"formula": "AgScGeS3", "space_group": "Cmcm", "property": "elastic stiffness", "method": {"name": "r²SCAN, from the stresses under strains of about 1% with the atoms relaxed, at 0 K", "program": "dft", "known_error": "In our tests of r²SCAN on semiconductors and insulators without moments, the bulk modulus was typically 6% from the measured one (167 crystals), and the shear modulus 4%, mostly too high (57)."}, "notes": ["The constants are the independent ones, in Voigt's notation, with x along a and y in the plane of a and b.", "The first three moduli are a polycrystal's, as Hill's means of Reuss's and Voigt's bounds, and they give the sound speeds and the Debye temperature. The hydrostatic bulk modulus is a single crystal's, in the limit of zero pressure. The minimum conductivity is Cahill's estimate of what vibrations alone would carry in the same solid fully disordered, at high temperature, and isn't the crystal's.", "An elastically stable crystal can still have unstable vibrations.", "The remaining notes are on the crystal's structure and ground state.", "r²SCAN puts Cu's and Ag's filled d levels too high, so such a compound's gap is typically 0.6 to 1.1 eV too narrow, and can close."], "structure": {"cell": {"a": 3.67, "b": 13.746, "c": 10.032}, "sites": [["Ag", "4c", 0, 0.3298, 0.25], ["Sc", "4a", 0, 0, 0], ["Ge", "4c", 0, 0.6663, 0.25], ["S", "4c", 0, 0.0488, 0.25], ["S", "8f", 0, 0.3707, 0.0165]], "relaxed_in": "r²SCAN", "starting_structure": "a calculated one from the Open Quantum Materials Database"}, "values": {"bulk_modulus_GPa": 47.7, "shear_modulus_GPa": 24.1, "young_modulus_GPa": 61.9, "poisson_ratio": 0.28, "elastically_stable": true, "elastic_constants_GPa": {"C11": 94.0, "C12": 24.8, "C13": 32.3, "C22": 48.3, "C23": 29.4, "C33": 171, "C44": 11.6, "C55": 26.4, "C66": 23.7}, "density_g_per_cm3": 4.22, "hydrostatic_bulk_modulus_GPa": 41.4, "bulk_modulus_bounds_GPa": [41.4, 54.0], "shear_modulus_bounds_GPa": [20.8, 27.4], "universal_anisotropy_index": 1.9, "bulk_over_shear_modulus": 1.98, "young_moduli_along_x_y_z_GPa": [79.3, 39.0, 149], "linear_compressibilities_along_x_y_z_per_TPa": [5.58, 16.7, 1.93], "longitudinal_sound_speed_km_per_s": 4.35, "transverse_sound_speed_km_per_s": 2.39, "mean_sound_speed_km_per_s": 2.67, "debye_temperature_K": 287, "minimum_lattice_thermal_conductivity_W_per_m_K": 0.67}, "ground_state": {"method": "r²SCAN", "program": "dft", "energy_above_hull_meV_per_atom": 94, "magnetic_order": "none"}, "run_times": {"this_property": ["r²SCAN relaxation in a fixed cell for the elastic constants, 7 runs (12 atoms, 96 k-points): from 7 s (1 step) to 20 s (6 steps) on 16 vCPUs (AMD EPYC), summing to 1.8 min."]}}